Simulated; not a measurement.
{"formula": "Ag2Nb4O11", "space_group": "Cc", "property": "surface energy and band edges", "of": {"face": "(2 0 1)", "terminations": ["O, with Nb at 0.10 Å and AgO at 0.54 Å beneath it as cut", "Ag, with O at 0.20 Å beneath it as cut"]}, "method": {"name": "r²SCAN on a slab", "program": "dft"}, "notes": ["The slab's two sides differ, so its energy and stress are their means, and any pair of numbers is in the order of the terminations.", "The slab is bare and stoichiometric. A learned potential (PET-OMat) chose its cut.", "The remaining notes are on the crystal's structure and ground state.", "r²SCAN puts Cu's and Ag's filled d levels too high, so such a compound's gap is typically 0.8 to 1.5 eV too narrow, and can close."], "caution": "Some of these results are doubtful; see the notes after them.", "structure": {"cell": {"a": 11.048, "b": 6.106, "c": 12.822, "beta": 105.65}, "sites": [["Ag", "4a", 0, 0.2367, 0], ["Ag", "4a", 0.1588, 0.261, 0.4807], ["Nb", "4a", 0.0746, 0.3765, 0.7466], ["Nb", "4a", 0.2464, 0.0732, 0.2343], ["Nb", "4a", 0.3349, 0.2384, 0.9938], ["Nb", "4a", 0.3915, 0.4244, 0.7357], ["O", "4a", -0.0094, 0.3656, 0.5728], ["O", "4a", 0.0692, 0.019, 0.7362], ["O", "4a", 0.1474, 0.3645, 0.8943], ["O", "4a", 0.1831, 0.3617, 0.231], ["O", "4a", 0.2315, 0.087, 0.0744], ["O", "4a", 0.2259, 0.2558, 0.7044], ["O", "4a", 0.3022, 0.0071, 0.3871], ["O", "4a", 0.3385, 0.4896, 0.5774], ["O", "4a", 0.4087, 0.2452, 0.2587], ["O", "4a", 0.3999, 0.4142, 0.8885], ["O", "4a", 0.4534, 0.1353, 0.7358]], "relaxed_in": "r²SCAN", "starting_structure": "a measured one from the Crystallography Open Database", "slab": {"atoms": 170, "thickness_A": 22.3, "surface_cell": {"a": 6.11, "b": 15.57, "gamma": 101.3}}}, "values": {"mean_surface_energy_J_per_m2": null, "ionisation_energy_eV": null, "electron_affinity_eV": null}, "ground_state": {"method": "r²SCAN", "program": "dft", "energy_above_hull_meV_per_atom": 4, "magnetic_order": "none"}, "notes_on_the_results": {"notes": ["As cut, the slab has an electric field inside, from a polar cut or from charge that passes between its sides, and it wasn't relaxed. Another termination of this face needn't have one. Such a field tilts a slab's levels, and makes its energy depend on its thickness. So its figures are unreliable, and none is given as a value.", "The cut breaks 12.9 Nb–O (1.86 to 2.63 Å) and 8.6 Ag–O (2.47 to 2.76 Å) bonds per nm², besides 2.1 Ag–O (2.98 to 2.99 Å) contacts, for the two new faces together."], "on_the_method": {"known_error": "None applies, since it gives no value."}}, "run_times": {"this_property": ["The learned potential PET-OMat, first guess at the structure, which DFT may not use (34 atoms): 19 s on 4 vCPUs (AMD EPYC).", "The learned potential PET-OMat, screening and relaxations of candidate slabs, 7 runs: from 2.5 min (at most 128 atoms, 1 face) to 13 min (at most 128 atoms, 12 faces) on 16 vCPUs (AMD EPYC), summing to 34 min.", "r²SCAN single point, 29 runs: from 17 s (34 atoms, 40 k-points) to 14 min (170 atoms, 36 k-points, cell with vacuum) on 16 vCPUs (AMD EPYC), summing to 98 min.", "r²SCAN single point with band energies (34 atoms, 24 k-points, bands at 1 k-point): 27 s on 4 vCPUs (AMD EPYC).", "HSE06 single point with band energies (34 atoms, 24 k-points, bands at 3 k-points): 69 s on 16 vCPUs (AMD EPYC).", "Together these used 35 vCPU-hours.", "These runs were for 11 cuts of its faces together."]}}